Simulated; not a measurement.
{"formula": "Ge2TeS", "space_group": "P2_1/m", "property": "pair of antisites", "of": {"defect": "Ge and Te on each other's sites", "charge": 0}, "method": {"name": "r²SCAN supercell, relaxed in a fixed cell", "program": "dft", "known_error": "It wasn't checked against measurement; in our tests larger cells changed it by up to 0.52 eV, and may change it by more where the two atoms aren't neighbours or leave their sites."}, "notes": ["Two nearby atoms of unlike elements, from among Ge and Te, were exchanged in a supercell of 64 atoms that repeats every 12.0 Å, and all atoms were relaxed in the fixed cell.", "Only the neutral defect was calculated, though in a crystal with a gap a charged one may cost less.", "An element's sites are numbered in the order in which the structure lists them.", "The values leave out spin–orbit coupling."], "caution": "Some of these results are doubtful; see the notes after them.", "values": {"energy_to_exchange_two_nearby_atoms_eV": 1.46}, "structure": {"cell": {"a": 5.981, "b": 4.016, "c": 8.498, "beta": 98.33}, "sites": [["Ge", "2e", 0.226, 0.25, 0.4589], ["Ge", "2e", 0.2253, 0.25, 0.9159], ["Te", "2e", 0.7213, 0.25, 0.8564], ["S", "2e", 0.8316, 0.25, 0.3676]], "relaxed_in": "r²SCAN", "starting_structure": "a calculated one from the Alexandria database"}, "ground_state": {"method": "r²SCAN", "program": "dft", "energy_above_hull_meV_per_atom": 106, "magnetic_order": "none"}, "notes_on_the_results": {"notes": ["Another defect let the crystal relax to a form that is 6 meV per atom lower, so the crystal is unstable at 0 K.", "The cheapest pair is Ge2–Te (2.77 Å), whose exchange takes 1.46 eV.", "The mean distance to the atoms that were nearest to each site goes from 2.90 to 2.99 Å with Te on Ge2's site (3 Te and 1 Ge, which end at 2.64 to 3.32 Å) and from 2.90 to 2.79 Å with Ge on Te's site (1 Te and 3 Ge, which end at 2.64 to 3.12 Å). Those atoms are each site's nearest before the swap, and needn't be so afterwards. The only distance that shortens by 0.4 Å or more, to under 3.6 Å, is Ge–Ge, from 3.40 to 2.72 Å. One Ge atom moves by 0.6 Å.", "The crystal's gap in r²SCAN is 0.59 eV, and the swap leaves no level deep in it, and no free electrons or holes.", "The swap is set against the supercell relaxed without it, which lies 0.06 eV under the undistorted crystal. A learned potential (PET-OMat) gave DFT its first guesses, and found no other low minimum by pushing the atoms around this pair, leaving aside any in which it goes back. Also relaxed: Ge2–Te (2.98 Å), 0.16 eV higher; Ge2–Te (3.08 Å), 0.27 eV higher; Ge1–Te (3.40 Å), 0.28 eV higher.", "The remaining notes are on the crystal's structure and ground state.", "Without spin–orbit coupling, a narrow gap in r²SCAN of a compound of Sb, Te, Hg or Tl can be too wide as well as too narrow."]}, "run_times": {"this_property": ["The learned potential PET-OMat, relaxations of a supercell with an antisite pair (64 atoms, 4 defect positions): 63 s on 16 vCPUs (AMD EPYC).", "r²SCAN relaxation in a fixed cell, 6 runs (64 atoms, 9 k-points): from 40 s (6 steps) to 2.8 min (18 steps) on 16 vCPUs, summing to 8.6 min.", "r²SCAN single point, 13 runs (64 atoms): from 33 s (9 k-points, spin-polarised) to 2.0 min (32 k-points) on 16 vCPUs, summing to 13 min.", "r²SCAN single point, 2 runs (8 atoms): 8 s (72 k-points) and 18 s (256 k-points) on 4 vCPUs (AMD EPYC).", "Together these used 6.0 vCPU-hours.", "Its runs, timed or not, include those on the perfect crystal."]}}